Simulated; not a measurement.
{"formula": "C4H10ClNO3", "space_group": "P2_1", "property": "band gap", "method": {"name": "HSE06, without phonons or spin–orbit coupling, but for the values that name the coupling", "program": "dft", "known_error": "In our tests on crystals of molecules or rare-gas atoms, HSE06's gap was 2 to 4.6 eV narrower than our G₀W₀'s and 3.8 narrower than one measured band gap, though 0.3 above one edge of absorption."}, "notes": ["Coordinates of k are in the reciprocal axes of the conventional cell."], "values": {"band_gap_eV": 6.81, "gap_type": "indirect, but nearly direct", "valence_top_at": "zone-boundary point k = (0.5, 0, 0)", "conduction_bottom_at": "Γ", "least_direct_gap_eV": 6.83, "least_direct_gap_at": "Γ", "band_gap_with_spin_orbit_eV": 6.81}, "structure": {"cell": {"a": 5.193, "b": 6.337, "c": 11.38, "beta": 88.35}, "sites": [["C", "2a", 0.1765, 0, 0.2343], ["C", "2a", 0.2384, 0.1165, 0.3467], ["C", "2a", 0.2591, 0.0958, 0.5515], ["C", "2a", 0.3088, 0.7879, 0.2224], ["H", "2a", 0.0326, 0.4781, 0.7678], ["H", "2a", 0.1384, 0.2349, 0.563], ["H", "2a", 0.1237, 0.2616, 0.1282], ["H", "2a", 0.2174, 0.9781, 0.6187], ["H", "2a", 0.2531, 0.0566, 0.0558], ["H", "2a", 0.2447, 0.6855, 0.2949], ["H", "2a", 0.2523, 0.7139, 0.1399], ["H", "2a", 0.3399, 0.1958, 0.808], ["H", "2a", 0.4362, 0.2029, 0.1445], ["H", "2a", 0.4614, 0.1399, 0.5515], ["O", "2a", 0.2034, 0.995, 0.4406], ["O", "2a", 0.3073, 0.2988, 0.3483], ["O", "2a", 0.4219, 0.3246, 0.7774], ["N", "2a", 0.255, 0.139, 0.1348], ["Cl", "2a", 0.2299, 0.9122, 0.8899]], "relaxed_in": "r²SCAN+rVV10", "starting_structure": "a measured one from the Crystallography Open Database"}, "ground_state": {"method": "r²SCAN+rVV10", "program": "dft", "energy_above_hull_meV_per_atom": 181, "band_gap_eV": 5.53, "magnetic_order": "none"}, "notes_on_the_results": {"notes": ["Spin–orbit coupling doesn't change the gap in r²SCAN on this structure, and so is taken not to change HSE06's."]}, "run_times": {"this_property": ["HSE06 single point with band energies (38 atoms, 18 k-points, bands at 7 k-points): 28 s on 16 vCPUs (AMD EPYC).", "r²SCAN single point (38 atoms, 24 k-points): 14 s on 4 vCPUs (AMD EPYC).", "r²SCAN single point (38 atoms, 108 k-points): 19 s on 16 vCPUs (AMD EPYC).", "r²SCAN single point with band energies, 2 runs (38 atoms, 24 k-points): 10 s (bands at 20 k-points) and 19 s (bands at 82 k-points) on 16 vCPUs (AMD EPYC).", "r²SCAN+SOC single point with band energies (38 atoms, 24 k-points, with a search for the band edges over many further k-points): 89 s on 16 vCPUs (AMD EPYC).", "Together these used 45 vCPU-minutes.", "Of these, the runs added for a study of the band edges with spin–orbit coupling (methods run: r²SCAN, r²SCAN+SOC) used 37 vCPU-minutes.", "A calculation may also rest on runs that weren't added for it."]}}